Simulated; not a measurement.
{"formula": "Cu2HgGeS4", "space_group": "Pmn2_1", "property": "second-order optical susceptibility", "method": {"name": "r²SCAN perturbation theory to third order, for the electrons at low frequency with the ions held", "program": "The DFT code, with our own scripts for the figures over directions", "known_error": "The error of these figures isn't known, since our tests against measurement counted no such run."}, "notes": ["The response has local fields but no excitons, and keeps r²SCAN's own gap, which is about 0.4 eV on its k-mesh, though a mesh can miss the band edges.", "Copper's filled 3d levels lie too high in r²SCAN, which often makes the gap far too narrow, so the electrons' response may be several times too large.", "The values leave out spin–orbit coupling.", "The remaining notes are on the crystal's structure and ground state.", "r²SCAN puts Cu's and Ag's filled d levels too high, so such a compound's gap is typically 0.6 to 1.1 eV too narrow, and can close."], "caution": "Some of these results are doubtful; see the notes after them.", "structure": {"cell": {"a": 7.704, "b": 6.544, "c": 6.316}, "sites": [["Cu", "4b", 0.2495, 0.1698, 0], ["Hg", "2a", 0, 0.3448, 0.4947], ["Ge", "2a", 0, 0.6776, 0.0033], ["S", "2a", 0, 0.3432, 0.091], ["S", "2a", 0, 0.7088, 0.6479], ["S", "4b", 0.2297, 0.8446, 0.1382]], "relaxed_in": "r²SCAN", "starting_structure": "a calculated one from the Materials Project"}, "values": {"powder_d_pm_per_V": null, "largest_d_with_pump_and_harmonic_polarised_alike_pm_per_V": null}, "ground_state": {"method": "r²SCAN", "program": "dft", "energy_above_hull_meV_per_atom": 1, "magnetic_order": "none"}, "notes_on_the_results": {"notes": ["This run failed a check, so its figures are only in these notes, as calculated, and aren't given as values. In r²SCAN the least direct gap is only 0.36 eV, under our limit of 0.7 eV, below which a response of third order depends strongly on the gap, and may not be converged.", "d = χ⁽²⁾/2 in pm/V, with x, y and z along a, b and c: d₃₁ = +54.4, d₃₃ = −34.9, d₃₂ = +22.5, and symmetry gives the rest.", "Kurtz and Perry's root mean square over orientations, as for a powder, is 38.6 pm/V. With the pump and its harmonic polarised alike, d reaches 57.0 pm/V, at θ = 58° from z and φ = 0° from x.", "The electrons' refractive index at low frequency is 3.064 for light polarised along a, 3.112 along b and 3.182 along c. Miller's ratio, the powder's d over the cube of the mean susceptibility of 8.73, is 0.058 pm/V. The run bounds its own numerical error at 0.14 pm/V in an entry of d."]}, "run_times": {"this_property": ["r²SCAN DFPT Raman tensors and χ⁽²⁾ with their ground state (16 atoms, 48 k-points, 8×8×8 k-mesh for the density and further k-points of its own for the field's response): 48 min on 16 vCPUs (AMD EPYC)."]}}